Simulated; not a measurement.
{"formula": "Mg3Ga", "space_group": "P6_3/mmc", "property": "orbital make-up of the electronic states", "method": {"name": "r²SCAN, with Löwdin's projections of the states", "program": "our DFT code", "known_error": "In our tests on 61 crystals, our DFT code and VASP agreed within 0.05 eV on a centre and 1 point on a share nine times in ten, but another choice of orbitals often changes a share by 10 to 60% of itself, and typically moves a centre by 0.1 eV, or by 0.3 for an early metal's d and 0.7 for a metal's p."}, "notes": ["Our DFT code projects the states on free atoms' orbitals, made orthogonal by Löwdin's method, and our own script averages over energy, so counts and shares are approximate.", "A shell's centre is the mean energy of the middle 80% of its filled states, over all its element's atoms, and its marks are the means around their 10% and 90% points. Its count includes its share of the bonds, so a formally empty shell has one too.", "Energies are from the Fermi level, and states are counted down to −17 eV. A shell may have gaps between its marks, so its centre is a mean and needn't be a level. Weight in a distant band can pull a mark far out, and the centre too.", "Densities of states are of both spins, and are converged to about 5%, except beside narrow peaks and in dips. Those at the Fermi level are averaged over about 0.1 eV, so beside a steep edge they take in its tail."], "caution": "Some of these results are doubtful; see the notes after them.", "structure": {"cell": {"a": 6.109, "c": 4.955}, "sites": [["Mg", "6h", 0.8303, 0.6606, 0.25], ["Ga", "2c", "1/3", "2/3", 0.25]], "relaxed_in": "r²SCAN", "starting_structure": "a calculated one from the Alexandria database"}, "values": {"filled_shells": {"Ga 4s": {"electrons_per_atom": 1.7, "centre_eV": -6.23, "lower_mark_eV": -8.3, "upper_mark_eV": -2.2}, "Ga 4p": {"electrons_per_atom": 3.6, "centre_eV": -2.62, "lower_mark_eV": -5.2, "upper_mark_eV": -0.7}}, "states_at_the_fermi_level_per_eV_per_atom": 0.42, "mean_states_per_eV_per_atom_in_ranges_from_the_fermi_level": {"−1.5 to 0 eV": 0.33, "−0.3 to 0 eV": 0.35, "0 to 0.3 eV": 0.39, "0 to 1.5 eV": 0.37}, "shares_at_the_fermi_level_percent": {"Ga 4p": 39, "Ga 4s": 5, "the rest": 57}, "states_at_the_fermi_level_per_eV_per_atom_of_its_element": {"Ga 4s": 0.078, "Ga 4p": 0.65}}, "ground_state": {"method": "r²SCAN", "program": "our DFT code", "energy_above_hull_meV_per_atom": 36, "magnetic_order": "none"}, "notes_on_the_results": {"notes": ["Within 1.5 eV of the Fermi level the density of states, per eV and atom and averaged over about 0.1 eV, is highest (0.44) at +0.70 eV. Within 1.5 eV of the Fermi level it is lowest (0.26) at −0.45 eV.", "The rest of the states lies in shells that aren't named, such as most elements' outer s, or in no orbital, as between the atoms. At the Fermi level it is so large that the named shells are a poor description. Most metals' empty p shells aren't projected on, so their neighbours' counts and shares take in part of that weight."]}, "run_times": {"this_property": ["Our DFT code, r²SCAN single point with density of states (8 atoms, 7×7×7 k-mesh, 13×13×13 k-mesh for the density of states): 59 s on 4 vCPUs (Intel Xeon)."]}}